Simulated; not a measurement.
{"formula": "C14H12Cl3N5Os", "space_group": "C2/c", "property": "effective masses", "method": {"name": "r²SCAN+rVV10 without spin–orbit coupling or phonons, as the bare bands' conductivity masses, averaged over each edge's carriers at 300 K", "program": "The DFT code and BoltzTraP2 26.3.1"}, "notes": ["A carrier's mass is the harmonic mean over directions.", "The distance to the next band is the least at one k-point, among the states within 0.1 eV of the edge.", "A density-of-states mass gives the effective density of states at 300 K, and can lie under the conductivity mass where a band isn't parabolic.", "Spin–orbit coupling on its heavy atoms can change the masses markedly.", "Values are capped at 50 mₑ. A heavier mass is only rough, and the interpolation's noise can make it far too light.", "Coordinates of k are in the reciprocal axes of the conventional cell."], "caution": "Some of these results are doubtful; see the notes after them.", "values": {"electron_mass_mₑ": 2.8, "electron_masses_by_direction_mₑ": {"along [10−1]": 0.95, "across that direction": "over 50"}, "electron_density_of_states_mass_mₑ": 11, "effective_density_of_conduction_states_at_300_K_per_cm3": 9.1e+20, "conduction_bottom_at": "zone-boundary point k = (1, 0, 0)", "distance_to_the_next_conduction_band_eV": 0.0, "hole_mass_mₑ": 8.9, "hole_masses_by_direction_mₑ": {"at 21° from [10−1]": 6.0, "at 4° from [101]": 11, "along b": 13}, "hole_density_of_states_mass_mₑ": 5.6, "effective_density_of_valence_states_at_300_K_per_cm3": 3.3e+20, "valence_top_at": "zone-boundary point k = (1, 0, 0)", "distance_to_the_next_valence_band_eV": 0.0}, "structure": {"cell": {"a": 14.286, "b": 12.387, "c": 9.171, "beta": 102.95}, "sites": [["Os", "4e", 0, 0.1995, 0.25], ["C", "8f", 0.0909, 0.389, 0.9515], ["C", "8f", 0.1263, 0.3321, 0.8467], ["C", "8f", 0.1521, 0.4502, 0.0644], ["C", "8f", 0.2123, 0.2065, 0.2298], ["C", "8f", 0.2144, 0.1011, 0.0317], ["C", "8f", 0.2256, 0.3375, 0.8539], ["C", "8f", 0.2503, 0.0438, 0.9244], ["N", "4e", 0, 0.3314, 0.25], ["N", "8f", 0.1227, 0.1753, 0.1699], ["N", "8f", 0.1238, 0.1119, 0.0501], ["H", "8f", 0.0149, 0.3857, 0.9502], ["H", "8f", 0.0619, 0.0833, 0.9839], ["H", "8f", 0.0804, 0.2832, 0.7618], ["H", "8f", 0.1211, 0.4922, 0.1461], ["H", "8f", 0.2028, -0.001, 0.8371], ["H", "8f", 0.2274, 0.2566, 0.3284], ["Cl", "4e", 0, 0.9898, 0.25], ["Cl", "8f", 0.0936, 0.1763, 0.4948]], "relaxed_in": "r²SCAN+rVV10", "starting_structure": "a measured one from the Crystallography Open Database"}, "ground_state": {"method": "r²SCAN+rVV10", "program": "dft", "energy_above_hull_meV_per_atom": 299, "magnetic_order": "none"}, "notes_on_the_results": {"notes": ["Electrons, whose edge lies at the zone-boundary point k = (1, 0, 0): 0.95 mₑ along [10−1] and over 220 across that direction, with a harmonic mean of 2.83. Their density-of-states mass, with all bands and valleys, is 10.9 mₑ. At the edge's own wavevector, the next band lies 0.22 eV higher. Among the states within 0.1 eV of the edge, that vertical distance falls to zero.", "The remaining notes are on the crystal's structure and ground state.", "Its volume ends 6% smaller and its cell's b ends 6% shorter than in the measured structure from which it began. The calculation leaves out thermal and zero-point expansion.", "In our tests on crystals of molecules, so narrow a gap in r²SCAN+rVV10 was typically 25 to 40% narrower than HSE06's."], "on_the_method": {"known_error": "We have no test on crystals of molecules or on bands as narrow as its holes', whose masses depend strongly on the functional, and whose real carriers often hop as small polarons."}}, "run_times": {"this_property": ["r²SCAN+rVV10 single point with band energies, 6 runs (70 atoms, 12 k-points): from 17 s (bands at 24 k-points) to 2.0 min (bands at 267 k-points) on 16 vCPUs (Intel Xeon), summing to 7.2 min.", "BoltzTraP2, band interpolation and Boltzmann transport (70 atoms, 10 bands, 701 irreducible k-points): 13 s on 4 vCPUs (AMD EPYC).", "Together these used 1.9 vCPU-hours."]}}